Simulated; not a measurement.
{"formula": "PrAs", "space_group": "Fm-3m", "property": "surface energy and work function", "of": {"face": "(1 1 0)", "termination": "PrAs, with PrAs at 2.14 Å beneath it as cut"}, "method": {"name": "r²SCAN+rVV10 on a slab", "program": "our DFT code", "known_error": "In our r²SCAN tests, work functions were 0.2 eV too low on average and up to 0.7 (37 faces of 16 crystals), and five elements' mean surface energies within 21% of measurement; compounds' are untested."}, "notes": ["The surface stress is rough: in our test on one face of a metal, it went from 0.8 to 1.9 N/m with the mesh and the thickness.", "The cut breaks 15.4 Pr–As (3.03 Å) bonds per nm², for the two new faces together.", "The slab is bare and stoichiometric. A learned potential (PET-OMat) chose its cut and starting positions, from which r²SCAN+rVV10 relaxed it. A reconstruction may have been missed, and no other thickness was tried.", "The remaining notes are on the crystal's structure and ground state.", "Pr is calculated as trivalent, with its 4f electrons held in the core, so their moment and levels are left out. Its PAW file is pslibrary's, regenerated with an added f projector that was set by agreement with VASP."], "values": {"surface_energy_J_per_m2": 1.47, "work_function_eV": 3.66, "tensile_surface_stress_averaged_over_directions_N_per_m": 0.9, "outer_atoms_move_out_from_slab_middle_A": {"Pr": -0.17, "As": 0.02}}, "structure": {"cell": {"a": 6.068}, "sites": [["Pr", "4a", 0, 0, 0], ["As", "4b", 0.5, 0.5, 0.5]], "relaxed_in": "r²SCAN+rVV10", "starting_structure": "a measured one from the Crystallography Open Database", "slab": {"atoms": 14, "thickness_A": 15.0, "surface_cell": {"a": 4.29, "b": 6.07, "gamma": 90.0}}}, "ground_state": {"method": "r²SCAN+rVV10", "program": "our DFT code", "energy_above_hull_meV_per_atom": 0, "magnetic_order_without_4f_moments": "none"}, "notes_on_the_results": {"notes": ["Another cut of this face gives 1.21 J/m²."]}, "run_times": {"this_property": ["The learned potential PET-OMat, first guess at the structure, which DFT may not use (2 atoms): 7 s on 4 vCPUs (Intel Xeon).", "The learned potential PET-OMat, screening and relaxations of candidate slabs, 3 runs (at most 112 atoms): from 20 s (1 face) to 30 s (8 faces) on 16 vCPUs, summing to 74 s.", "Our DFT code, r²SCAN+rVV10 relaxation in a fixed cell, 4 runs (cell with vacuum): from 10 s (10 atoms, 81 k-points, 4 steps) to 52 s (28 atoms, 30 k-points, 4 steps) on 16 vCPUs (AMD EPYC), summing to 1.7 min.", "Our DFT code, r²SCAN+rVV10 single point, 5 runs: from 23 s (2 atoms, 3,718 k-points) to 55 s (4 atoms, 1,953 k-points) on 4 vCPUs (AMD EPYC), summing to 3.3 min.", "Our DFT code, r²SCAN+rVV10 single point, 3 runs (cell with vacuum): from 12 s (14 atoms, 117 k-points) to 45 s (28 atoms, 63 k-points) on 16 vCPUs (AMD EPYC), summing to 85 s.", "Together these used 83 vCPU-minutes.", "These runs were for 4 cuts of its faces together."]}}